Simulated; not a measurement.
{"formula": "SrAg5", "space_group": "P6/mmm", "property": "surface energy and work function", "of": {"face": "(0 0 0 1)", "terminations": ["SrAg2, with 3 Ag at 2.30 Å beneath it as cut", "3 Ag, with SrAg2 at 2.30 Å beneath it as cut"]}, "method": {"name": "r²SCAN on a slab", "program": "dft", "known_error": "In our r²SCAN tests, work functions were 0.2 eV too low on average and up to 0.7 (37 faces of 16 crystals), and five elements' mean surface energies within 21% of measurement; compounds' are untested."}, "notes": ["The surface stress is rough: in our test on one face of a metal, it went from 0.8 to 1.9 N/m with the mesh and the thickness.", "The cut breaks 21.3 Ag–Ag (2.83 Å) and 21.3 Sr–Ag (3.67 Å) bonds per nm², for the two new faces together.", "The slab's two sides differ, so its energy and stress are their means, and any pair of numbers is in the order of the terminations.", "The slab is bare and stoichiometric. A learned potential (PET-OMat) chose its cut and starting positions, from which r²SCAN relaxed it, with its middle held. A reconstruction may have been missed, and no other thickness was tried."], "structure": {"cell": {"a": 5.705, "c": 4.603}, "sites": [["Sr", "1a", 0, 0, 0], ["Ag", "2c", "1/3", "2/3", 0], ["Ag", "3g", 0.5, 0, 0.5]], "relaxed_in": "r²SCAN", "starting_structure": "a measured one from the Crystallography Open Database", "slab": {"atoms": 18, "thickness_A": 13.8, "surface_cell": {"a": 5.71, "b": 5.71, "gamma": 120.0}}}, "values": {"mean_surface_energy_J_per_m2": 0.85, "work_function_eV": [3.58, 4.12], "mean_tensile_surface_stress_averaged_over_directions_N_per_m": 0.7, "outer_atoms_move_out_from_slab_middle_A": [{"Sr": -0.19, "Ag": 0.02}, {"Ag": -0.05}]}, "ground_state": {"method": "r²SCAN", "program": "dft", "energy_above_hull_meV_per_atom": 0, "magnetic_order": "none"}, "run_times": {"this_property": ["The learned potential PET-OMat, first guess at the structure, which DFT may not use (6 atoms): 15 s on 4 vCPUs (AMD EPYC).", "The learned potential PET-OMat, screening and relaxations of candidate slabs, 3 runs (at most 112 atoms): from 33 s (1 face) to 2.9 min (12 faces) on 16 vCPUs, summing to 4.2 min.", "r²SCAN relaxation in a fixed cell, 6 runs (cell with vacuum): from 16 s (18 atoms, 49 k-points, 3 steps) to 3.3 min (60 atoms, 20 k-points, 4 steps) on 16 vCPUs (AMD EPYC), summing to 9.2 min.", "r²SCAN single point, 7 runs: from 30 s (18 atoms, 120 k-points, cell with vacuum) to 4.4 min (60 atoms, 40 k-points, cell with vacuum) on 16 vCPUs (AMD EPYC), summing to 14 min.", "r²SCAN single point, 4 runs: from 16 s (6 atoms, 1,500 k-points) to 59 s (6 atoms, 1,680 k-points) on 4 vCPUs (AMD EPYC), summing to 2.6 min.", "Together these used 7.5 vCPU-hours.", "These runs were for 6 cuts of its faces together."]}}